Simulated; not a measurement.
{"formula": "Cu2HfTe2Se", "space_group": "C2/m", "property": "point defect", "of": {"defect": "N on Te's site", "site": ["Te", "4i", 0.419, 0, 0.6294]}, "method": {"name": "r²SCAN supercell at one k-point, searched from several starting structures in PBEsol, corrected for its size, and set against HSE06's band edges", "program": "VASP 6.6.1, with our DFT code for the band edges and the permittivity, and pydefect 0.10.1 for the correction", "known_error": "Twenty-four acceptors' levels were 0.26 eV from measured ones on average, and mostly too deep; formation energies were 0.5 eV off for Schottky and Frenkel pairs, nearly all in halides, and a like calculation of neutral oxygen vacancies was 0.8 eV off."}, "notes": ["Charges from +1 to −1 were calculated, in a supercell of 48 atoms whose images lie 10.8 Å apart. There, at one mean-value k-point, away from Γ, VASP relaxed nine defect structures with PBEsol, and then, with r²SCAN, the best at each charge that the defect held. A relaxation stops, often at its first step in the second functional, once it is predicted to gain under 4 meV more in the first or 8 meV in the second, and that gain is counted. One that runs out of steps may have up to 50 meV left. The size correction (after Kumagai and Oba) uses a static permittivity of 11 to 20 by axis. Of two sites it is on the one that is lowest at a charge of −1, by 0.76 eV in PBEsol. Its other charges were started only there, and on another site its levels may differ.", "N₂ is taken as no richer than at 1000 K and 1 bar, and all else is at 0 K.", "Only the nearest neighbours are listed, so longer bonds may be left out.", "The remaining notes are on the crystal's structure and ground state.", "r²SCAN puts Cu's and Ag's filled d levels too high, so such a compound's gap is typically 0.6 to 1.1 eV too narrow, and can close."], "structure": {"cell": {"a": 19.885, "b": 4.021, "c": 7.238, "beta": 98.39}, "sites": [["Cu", "4i", 0.0451, 0, 0.1569], ["Cu", "4i", 0.287, 0, 0.5761], ["Hf", "4i", 0.3579, 0, 0.9488], ["Te", "4i", 0.2498, 0, 0.2166], ["Te", "4i", 0.419, 0, 0.6294], ["Se", "4i", 0.083, 0, 0.854]], "relaxed_in": "r²SCAN", "starting_structure": "a calculated one from the Open Quantum Materials Database"}, "values": {"host_band_gap_eV": 0.89, "stable_charges": [0, -1], "transition_levels": [{"charges": "0/-1", "above_valence_band_eV": 0.02, "below_conduction_band_eV": 0.86, "kind": "shallow acceptor"}], "formation_energy_with_fermi_level_at_valence_band_top_eV": {"0": 2.99, "-1": 3.02}, "formation_energy_with_fermi_level_in_mid_gap_eV": 2.57, "growth_for_these_energies": {"favours_the_defect": "most", "chemical_potentials_from_elements_at_0_K_eV": {"N": -1.56, "Te": -0.22}, "in_equilibrium_with": ["the phases into which the crystal would decompose, in its place", "elemental Cu", "solid Cu₇Te₄ from OQMD", "solid HfSe₂ from the Materials Project", "solid Cu₂HfTe₃ from the Materials Project", "solid Hf₂N₂Se (structure by analogy)"]}}, "ground_state": {"method": "r²SCAN", "program": "our DFT code", "energy_above_hull_meV_per_atom": 14, "magnetic_order": "none"}, "notes_on_the_results": {"notes": ["Aligned by the mean electrostatic potential, HSE06's valence-band top lies 0.31 eV below r²SCAN's, and its conduction-band bottom 0.09 eV above r²SCAN's, whose gap is 0.49 eV with the supercell's settings. These values leave out spin–orbit coupling, which narrows the ground state's gap by 0.09 eV. Unless it is said below, a deep level stays put while those edges move, so its depth changes by that edge's shift.", "The level (0/−1) is shallow: no deeper state of its hole was found by a search that began in PBEsol, and a hydrogen-like model with a calculated band mass of 0.35 free-electron masses binds it by roughly 0.024 eV.", "At a charge of −1, it has 1 Hf at 1.92 Å and 3 Cu at 1.95 to 2.02 Å, where Te had 3 Cu at 2.58 Å and 1 Hf at 2.76 Å, and lies 0.8 Å off the site.", "These energies put the crystal 14 meV per atom above its competing phases of other formulas, which is within the functional's error, so it is taken as level with them, which narrows the chemical potentials' range or fixes them."]}, "run_times": {"this_property": ["Our DFT code, r²SCAN single point (12 atoms, 36 k-points): 14 s on 4 vCPUs (AMD EPYC).", "Our DFT code, HSE06 single point with band energies (12 atoms, 64 k-points, bands at 4 k-points): 6.8 min on 16 vCPUs (AMD EPYC).", "Our DFT code, HSE06 single point (12 atoms, 64 k-points): 3.2 min on 16 vCPUs (AMD EPYC).", "Our DFT code, r²SCAN single point with band energies (12 atoms, 80 k-points, bands at 4 k-points): 19 s on 4 vCPUs (AMD EPYC).", "Our DFT code, r²SCAN DFPT Γ-point phonons, permittivity and Born charges with their ground state (12 atoms, 135 k-points, 375-point k-mesh for the density and further k-points of its own for the field's response): 5.8 min on 16 vCPUs (AMD EPYC).", "pydefect, finite-size charge corrections, 8 runs: 2 to 3 s each on 4 vCPUs, summing to 19 s.", "Its runs, timed or not, include those on the perfect crystal, and any on an element, but not those behind its hull of competing phases."]}}